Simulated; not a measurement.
{"formula": "Ti5Zn2Ga5", "space_group": "C2/m", "property": "plasma frequency and Fermi velocity", "method": {"name": "r²SCAN", "program": "The DFT code and BoltzTraP2 26.3.1", "known_error": "In our tests on 28 metals, its plasma frequencies missed the measured ones by 13% in the median and were mostly too high, most of all in the magnets Fe and FeSn, at 1.7 and 2.6 times the measured."}, "notes": ["BoltzTraP2 interpolated the bands from 850 irreducible k-points. The sums over the Fermi surface are at 300 K, without spin–orbit coupling. The plasma frequency is Drude's, unscreened. All electrons are taken to have one mean free path λ, which isn't calculated. Correlations that make electrons heavier are left out."], "values": {"plasma_frequency_eV": 2.18, "rms_fermi_velocity_1e5_m_per_s": 2.48, "resistivity_times_mean_free_path_1e-16_ohm_m2": 28.2, "lowest_plasma_frequency_eV": 1.66, "highest_plasma_frequency_eV": 2.81, "resistivity_times_mean_free_path_along_best_axis_1e-16_ohm_m2": 18.9, "resistivity_times_mean_free_path_along_worst_axis_1e-16_ohm_m2": 41.0}, "structure": {"cell": {"a": 13.64, "b": 4.084, "c": 8.506, "beta": 128.04}, "sites": [["Ti", "2a", 0, 0, 0], ["Ti", "4i", 0.0966, 0, 0.7795], ["Ti", "4i", 0.1767, 0, 0.5265], ["Zn", "4i", 0.3484, 0, 0.9602], ["Ga", "2d", 0, 0.5, 0.5], ["Ga", "4i", 0.2619, 0, 0.21], ["Ga", "4i", 0.432, 0, 0.7321]], "relaxed_in": "r²SCAN", "starting_structure": "a calculated one from the Alexandria database"}, "ground_state": {"method": "r²SCAN", "program": "dft", "energy_above_hull_meV_per_atom": 67, "magnetic_order": "none"}, "notes_on_the_results": {"notes": ["The plasma frequency is 2.81 eV at 10° from c, 1.90 at 10° from the normal to the bc plane and 1.66 along b, with a root mean square of 2.18. On their own k-mesh, these sums have 0.46 states per eV and atom at the Fermi level.", "The resistivity times λ is 18.9 × 10⁻¹⁶ Ω m² at 14° from c, 34.2 at 14° from the normal to the bc plane and 41.0 along b, with a harmonic mean of 28.2."]}, "run_times": {"this_property": ["r²SCAN single point with band energies, 5 runs (12 atoms, 240 k-points): from 15 s (bands at 296 k-points) to 28 s (bands at 850 k-points) on 16 vCPUs, summing to 96 s.", "BoltzTraP2, band interpolation and Boltzmann transport, 3 runs (12 atoms, 6 bands): from 3 s (296 irreducible k-points) to 6 s (850 irreducible k-points) on 4 vCPUs (AMD EPYC), summing to 13 s.", "Together these used 26 vCPU-minutes."]}}